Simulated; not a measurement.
{"formula": "YZr3Co8", "space_group": "R3m", "property": "magnetocrystalline anisotropy and orbital moments", "method": {"name": "r²SCAN with spin–orbit coupling, in the projected form, by second variation, summed by tetrahedra, without the spins' canting", "program": "dft", "known_error": "On 20 ferromagnetic metals in our tests, given their measured structures and orders, it had the measured easy direction for 16 and the anisotropy constant within a factor of two for 10, but another order can reverse its sign. r²SCAN has no unique form for spins that can tilt. On 60 random magnets with small cells, in the DFT code but with smearing, older PAW data and coarser k-meshes, the spin–orbit part in its multicollinear form, which we trust less, differed from the projected form's by a median of 21%, and had the other sign for 6."}, "notes": ["The anisotropy is for 0 K, and includes the dipolar energy. We haven't tested the orbital moments against measurements.", "An element's sites are numbered as they come in the structure.", "The remaining notes are on the crystal's structure and ground state.", "r²SCAN puts the magnetic metals Cr, Fe and Co too low in energy beside many of their compounds, so one that has been made can seem unstable, most of all where that element is among its competing phases.", "r²SCAN can give a metal moments that are too large, or that the real one lacks, and can choose the wrong order."], "caution": "Some of these results are doubtful; see the notes after them.", "structure": {"cell": {"a": 4.944, "c": 24.258}, "sites": [["Y", "3a", 0, 0, 0], ["Zr", "3a", 0, 0, 0.1258], ["Zr", "3a", 0, 0, 0.5004], ["Zr", "3a", 0, 0, 0.6242], ["Co", "3a", 0, 0, 0.3126], ["Co", "3a", 0, 0, 0.8127], ["Co", "9b", 0.1658, 0.8342, 0.3976], ["Co", "9b", 0.1678, 0.8322, 0.8945]], "relaxed_in": "r²SCAN", "starting_structure": "a calculated one from the Alexandria database"}, "values": {"anisotropy_constant_MJ_per_m3": 0.045, "anisotropy_energy_meV_per_magnetic_atom": 0.006, "easy_axis": "c", "direction_is_clear_of_the_k_point_error": false, "spin_magnetisation_T": 0.51, "orbital_moments_μB": {"spins along c": {"Y": -0.014, "Zr1": -0.024, "Zr2": -0.021, "Zr3": -0.02, "Co1": 0.089, "Co2": 0.089, "Co3": 0.068, "Co4": 0.069}, "spins along a": {"Y": -0.013, "Zr1": -0.022, "Zr2": -0.022, "Zr3": -0.021, "Co1": 0.067, "Co2": 0.065, "Co3": 0.077, "Co4": 0.076}}}, "ground_state": {"method": "r²SCAN", "program": "dft", "energy_above_hull_meV_per_atom": 55, "magnetic_order": "ferromagnetic"}, "notes_on_the_results": {"notes": ["Spin–orbit coupling is added to the collinear state by second variation. In r²SCAN the spin moments within atomic spheres are Y −0.25, Zr1 −0.43, Zr2 −0.37, Zr3 −0.42, Co1 1.35, Co2 1.36, Co3 1.36, Co4 1.36 μB. The magnetic atoms are taken to be those of Co1, Co2, Co3 and Co4.", "The easy axis comes out as c. Spins at right angles to it, along a, cost 0.0060 meV per magnetic atom more, so K = 0.045 MJ/m³, to within about 0.025 from the k-points and how they are summed. K is too near its error, so which direction is easier isn't settled.", "In meV per magnetic atom, the energy along a less that along c is made of −0.0006 from spin–orbit coupling in second variation with smearing, +0.0067 from removing the smearing and −0.0001 from the dipolar fields between the atoms (without a sample's shape). Half the change in each element's spin–orbit energy is Y −0.0024, Zr +0.0002, Co +0.0016. That splits what two elements cause together equally between them, and would add up to the first part if second order were exact. The shares leave out what removing the smearing adds, so they are at best a rough guide to which element causes the anisotropy.", "Orbital moments are means over a site's atoms, projected on orthogonalised (Löwdin) atomic orbitals, in second variation, and positive where parallel to the atom's spin.", "The anisotropy field 2|K|/M would be 0.221 T and the hardness 0.46, but no field, magnetic hardness or energy product is given as a value, since K's sign isn't settled.", "The elements' parts nearly cancel, so second variation may be far off a self-consistent result.", "The dipolar part is summed over the spin density of the run without spin–orbit coupling. It leaves out each atom's field on itself, taking an atom to be all the points that lie nearest to it.", "In its projected form, r²SCAN sees the spin density only along the direction that is being tested, so a tilt of the spins away from that direction has no exchange field. Symmetry lets the spins cant when they lie along some of these directions. The projected form leaves out the energy of that canting, which can exceed the whole anisotropy, and reverse its sign.", "The finest k-mesh has 2,048 points. The directions' energies are summed on it by tetrahedra, which have no smearing but converge more slowly with the k-mesh. The density, the spin and orbital moments and the elements' shares have a Gaussian smearing of 0.1 eV. The PAW data and the cutoff, of 561 eV, are the defaults of the DFT code."]}, "run_times": {"this_property": ["r²SCAN single point (12 atoms, 256 k-points, spin-polarised): 50 s on 4 vCPUs (Intel Xeon).", "NumPy and SciPy, dipolar sum over the spin density: 7 s on 4 vCPUs (Intel Xeon).", "r²SCAN single point with force-theorem magnetic anisotropy, continued from the converged state (12 atoms, 256 k-points, 2,048-point k-mesh for the non-self-consistent bands, spin-polarised): 9.3 min on 4 vCPUs (Intel Xeon).", "Together these used 41 vCPU-minutes."]}}